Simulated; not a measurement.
{"formula": "Pd2IrTe2", "space_group": "Ibam", "property": "optical response and colour of a metal", "method": {"name": "r²SCAN", "program": "dft", "known_error": "In our tests on 21 metals, its reflectance near 633 nm missed the measured one by 4 percentage points in the median, but by 19 to 28 in copper, TiN and AuAl₂, and in an earlier test by 38 in VN."}, "notes": ["The spectrum is that of independent particles, without local fields or spin–orbit coupling. The free electrons' damping isn't calculated, but taken as 0.1 eV. The transitions between bands are smeared by 0.1 eV, and their lifetimes, which would smooth peaks and dips, are left out.", "A reflectance is a flat surface's at normal incidence, and the colour is that of its mirror reflection in daylight. They and ε are means over polarisations. The film is free-standing and has that mean ε, and the sunlight is AM1.5G. The sphere is far smaller than the wavelength, and a value for a range is a mean over photon energy.", "The lowest plasmon is taken as the first energy at which ε₁ rises through zero with an ε₂ under 2, or under 5 if that zero is sharp. The strongest peak of energy loss can lie far higher. Over 8 eV ε₁ often grazes zero, so the plasmon can be many eV wide, and another zero could have counted. Its energy hasn't been tested against measurement."], "values": {"unscreened_plasma_energy_of_free_electrons_eV": 3.47, "least_unscreened_plasma_energy_over_polarisations_eV": 3.22, "polarisation_of_plasmon_and_onset": "along c", "lowest_plasmon_eV": 18.66, "interband_onset_eV": null, "reflectance_percent": {"450 nm": 49, "550 nm": 54, "633 nm": 54, "650 nm": 55}, "permittivity_at_633_nm": {"ε1": 0.69, "ε2": 21}, "interband_ε2": {"0.5 eV": 53, "0.75 eV": 35, "1 eV": 22, "1.25 eV": 25, "1.5 eV": 24, "2 eV": 20, "3 eV": 12, "5 eV": 7.2}, "colour_CIELAB": {"L*": 78, "a*": -2, "b*": 4, "C*": 5}, "sunlight_absorbed_by_an_opaque_piece_percent": 45, "daylight_through_a_10_nm_film_percent": 24, "width_of_hyperbolic_range_eV": 0.0, "absorption_of_a_small_sphere_in_water_um2_per_um3": {"400 to 700 nm": 16, "700 to 1350 nm": 5.1}, "mean_interband_ε2_from_800_to_2500_nm": 29}, "structure": {"cell": {"a": 6.408, "b": 10.962, "c": 5.599}, "sites": [["Pd", "8j", 0.1388, 0.3913, 0], ["Ir", "4a", 0, 0, 0.25], ["Te", "8j", 0.2344, 0.1461, 0]], "relaxed_in": "r²SCAN", "starting_structure": "a calculated one from the Alexandria database"}, "ground_state": {"method": "r²SCAN", "program": "dft", "energy_above_hull_meV_per_atom": 75, "magnetic_order": "none"}, "notes_on_the_results": {"notes": ["The free electrons' plasma energy is 3.47 eV (3.2 along a, 3.5 along b and 3.6 along c). The plasmon is given for light polarised along c, where the crystal conducts best. That polarisation's ε₁ first rises through zero at 0.84 eV, but with an ε₂ of 19 that is too damped to count as a plasmon. The lowest zero that is sharp, or has little loss, is the plasmon at 18.66 eV.", "For light polarised along c, the ε₂ of the transitions between bands is already over 1 at 0.3 eV, the lowest energy that is looked at, so no onset is given. A clear window, in which it stays under 1 just above the plasmon, is looked for only where the plasmon lies under 5 eV.", "At 633 nm, by axis, ε is 2.7 + 23i along a, −3.4 + 19i along b and 2.8 + 19i along c. Depending on the polarisation, it reflects 54% along a, 57% along b and 51% along c, a contrast of 6 points.", "The absorption of a small sphere of it in water has no strong, clear peak between 0.5 and 5 eV, but rises to 55 μm² per μm³ by 5 eV. The sphere's plasmon needs ε₁ near −3.5 and a small ε₂.", "From 0.84 eV to 2.58 eV, ε₁ is negative for one polarisation and positive for another, and that is the widest of several such stretches. But to count as hyperbolic it has to be larger in size than ε₂ in both, and no such range is 0.05 eV wide. Within that stretch it comes nearest at 0.98 eV, where ε is 4.0 + 19i along a, −12 + 33i along b and 8.0 + 21i along c."]}, "run_times": {"this_property": ["r²SCAN single point with independent-particle optics (10 atoms, 300 k-points, 150-point k-mesh for the optics, 174 bands, k·p interpolation between the k-points): 87 s on 4 vCPUs (AMD EPYC)."]}}